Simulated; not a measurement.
{"material": "amorphous Pr₀.₈Al₀.₂O₁.₅ on 4H-SiC", "family": "amorphous insulators on GaN and silicon carbide", "design": {"channel": "4H-SiC", "host": "Pr", "guest": "Al", "share": 0.2, "nitrogen": 0}, "what": "one periodic stack of amorphous Pr₀.₈Al₀.₂O₁.₅ and 4H-SiC(0001), with two interfaces", "formula": "Al7Pr29C120H24O66Si120", "method": "Quenched from the melt with the learned potential PET-MAD, and partly relaxed in r²SCAN (our DFT code) with the channel's inner planes held. The barriers use this stack's line-up, HSE06 edges for the channel, and dielectric-dependent PBE0 edges for the vibrating glass. The channel is two mirrored halves, whose backs are capped with hydrogen and face each other across a gap.", "check_against_measurements": {"summary": "Barriers for holes were compared with 18 photoemission values from three groups, mostly of simple oxides on GaN. A change of insulator within one group's values was 0.63 eV off, against 1.03 eV for predicting no change, but among the metal oxides alone it was hardly better than predicting no change. Barriers for electrons failed the same check (1.6 eV off, no better than no change), and oxynitrides, the interface's own dipole and the other properties are unchecked.", "properties": {"barrier for holes": {"bar": "missed, with an error in a change of 0.63 eV, where 0.5 was allowed and predicting no change gives 1.03", "least_change_taken_as_resolved": "0.65 eV"}}, "failed": {"barrier for electrons": "an error in a change of 1.63 eV, against a bar of 0.50 and 1.60 for predicting no change"}}, "known_limit": "Against 12 measured cases on GaN and SiC, ten of this method's conduction edges were within about 0.8 eV, as often high as low. MgO's was about 3 eV too low, and that of an oxide of Al and Ti 1.5 eV too high. So a change in the barrier for electrons between insulators was no better than predicting none. Where our DFT code holds a lanthanide's 4f shell in the core, it uses pslibrary's PAW files with an added f projector. That projector was set by agreement with VASP, so a repeat in VASP isn't wholly independent.", "caveats": ["The learned potential treated Pr as La. DFT has Pr with its 4f shell in the core, so the edges leave out any 4f levels.", "By our own rule, a cell is partly crystallised if its cations' strongest Bragg peak is over half a perfect crystal's. Glassy ones have 0.15 to 0.4 of it, and some lie between.", "The hybrid's gaps of these glasses can miss those of real films by about 2 eV either way. Silica's is 9.9 eV against a measured 8.9 (Afanas'ev and Stesmans, 2000), and MgO's barriers on GaN are 2.3 eV for holes and 0.1 for electrons, against a measured 1.2 and 2.8 (Supardan and colleagues, 2019)."], "quench_ps": 13.8, "partly_crystallised": false, "strongest_bragg_peak_of_the_cations": 0.464, "barriers_ev": {"electrons": 0.596, "holes": 1.516}, "r2scan_gap_at_one_k_point_ev": 1.738, "largest_force_left_ev_angstrom": 0.114, "structure_from_learned_potential": {"lattice_angstrom": [[9.228, 5.328, 0.0], [-9.228, 5.328, 0.0], [0.0, 0.0, 46.101]], "sites_fractional": [["Si", 0.9974, 0.4987, 0.5949], ["Si", 0.165, 0.8326, 0.5905], ["Si", 0.9986, 0.0006, 0.5965], ["Si", 0.1716, 0.3409, 0.5958], ["Si", 0.3318, 0.673, 0.594], ["Si", 0.3286, 0.1639, 0.5955], ["Si", 0.5034, 0.4995, 0.5949], ["Si", 0.6608, 0.8298, 0.5944], ["Si", 0.5022, 0.0037, 0.5951], ["Si", 0.6721, 0.3357, 0.5941], ["Si", 0.8333, 0.6676, 0.5956], ["Si", 0.8384, 0.1698, 0.5948], ["C", 0.1631, 0.6645, 0.5798], ["C", 0.334, 0.0015, 0.5805], ["C", 0.1651, 0.1686, 0.5818], ["C", 0.3383, 0.5057, 0.5816], ["C", 0.4985, 0.8365, 0.5802], ["C", 0.4994, 0.3307, 0.5817], ["C", 0.6673, 0.6658, 0.5808], ["C", 0.832, 0.999, 0.5817], ["C", 0.6698, 0.1681, 0.5808], ["C", 0.8342, 0.5035, 0.5804], ["C", 0.9978, 0.8346, 0.5813], ["C", 0.0036, 0.3355, 0.5807], ["Si", 0.1658, 0.666, 0.5393], ["Si", 0.3335, 0.0002, 0.5397], ["Si", 0.166, 0.167, 0.5406], ["Si", 0.3343, 0.501, 0.5403], ["Si", 0.4999, 0.8341, 0.5398], ["Si", 0.4997, 0.3327, 0.5403], ["Si", 0.6667, 0.6662, 0.54], ["Si", 0.8333, 0.0001, 0.5405], ["Si", 0.6673, 0.1667, 0.54], ["Si", 0.8334, 0.5007, 0.5399], ["Si", 0.9993, 0.8335, 0.5399], ["Si", 0.0007, 0.3335, 0.5401], ["C", 0.1667, 0.5, 0.5263], ["C", 0.3333, 0.8333, 0.5263], ["C", 0.1667, 1.0, 0.5263], ["C", 0.3333, 0.3333, 0.5263], ["C", 0.5, 0.6667, 0.5263], ["C", 0.5, 0.1667, 0.5263], ["C", 0.6667, 0.5, 0.5263], ["C", 0.8333, 0.8333, 0.5263], ["C", 0.6667, 1.0, 0.5263], ["C", 0.8333, 0.3333, 0.5263], ["C", 0.0, 0.6667, 0.5263], ["C", 0.0, 0.1667, 0.5263], ["Si", 0.1667, 0.5, 0.4852], ["Si", 0.3333, 0.8333, 0.4852], ["Si", 0.1667, 1.0, 0.4852], ["Si", 0.3333, 0.3333, 0.4852], ["Si", 0.5, 0.6667, 0.4852], ["Si", 0.5, 0.1667, 0.4852], ["Si", 0.6667, 0.5, 0.4852], ["Si", 0.8333, 0.8333, 0.4852], ["Si", 0.6667, 1.0, 0.4852], ["Si", 0.8333, 0.3333, 0.4852], ["Si", 0.0, 0.6667, 0.4852], ["Si", 0.0, 0.1667, 0.4852], ["C", 0.1667, 0.6667, 0.4715], ["C", 0.3333, 0.0, 0.4715], ["C", 0.1667, 0.1667, 0.4715], ["C", 0.3333, 0.5, 0.4715], ["C", 0.5, 0.8333, 0.4715], ["C", 0.5, 0.3333, 0.4715], ["C", 0.6667, 0.6667, 0.4715], ["C", 0.8333, 0.0, 0.4715], ["C", 0.6667, 0.1667, 0.4715], ["C", 0.8333, 0.5, 0.4715], ["C", 0.0, 0.8333, 0.4715], ["C", 0.0, 0.3333, 0.4715], ["Si", 0.1667, 0.6667, 0.4306], ["Si", 0.3333, 0.0, 0.4306], ["Si", 0.1667, 0.1667, 0.4306], ["Si", 0.3333, 0.5, 0.4306], ["Si", 0.5, 0.8333, 0.4306], ["Si", 0.5, 0.3333, 0.4306], ["Si", 0.6667, 0.6667, 0.4306], ["Si", 0.8333, 0.0, 0.4306], ["Si", 0.6667, 0.1667, 0.4306], ["Si", 0.8333, 0.5, 0.4306], ["Si", 0.0, 0.8333, 0.4306], ["Si", 0.0, 0.3333, 0.4306], ["C", 1.0, 0.5, 0.4171], ["C", 0.1667, 0.8333, 0.4171], ["C", 0.0, 0.0, 0.4171], ["C", 0.1667, 0.3333, 0.4171], ["C", 0.3333, 0.6667, 0.4171], ["C", 0.3333, 0.1667, 0.4171], ["C", 0.5, 0.5, 0.4171], ["C", 0.6667, 0.8333, 0.4171], ["C", 0.5, 1.0, 0.4171], ["C", 0.6667, 0.3333, 0.4171], ["C", 0.8333, 0.6667, 0.4171], ["C", 0.8333, 0.1667, 0.4171], ["Si", 1.0, 0.5, 0.376], ["Si", 0.1667, 0.8333, 0.376], ["Si", 0.0, 0.0, 0.376], ["Si", 0.1667, 0.3333, 0.376], ["Si", 0.3333, 0.6667, 0.376], ["Si", 0.3333, 0.1667, 0.376], ["Si", 0.5, 0.5, 0.376], ["Si", 0.6667, 0.8333, 0.376], ["Si", 0.5, 1.0, 0.376], ["Si", 0.6667, 0.3333, 0.376], ["Si", 0.8333, 0.6667, 0.376], ["Si", 0.8333, 0.1667, 0.376], ["C", 0.1667, 0.6667, 0.3623], ["C", 0.3333, 0.0, 0.3623], ["C", 0.1667, 0.1667, 0.3623], ["C", 0.3333, 0.5, 0.3623], ["C", 0.5, 0.8333, 0.3623], ["C", 0.5, 0.3333, 0.3623], ["C", 0.6667, 0.6667, 0.3623], ["C", 0.8333, 0.0, 0.3623], ["C", 0.6667, 0.1667, 0.3623], ["C", 0.8333, 0.5, 0.3623], ["C", 0.0, 0.8333, 0.3623], ["C", 0.0, 0.3333, 0.3623], ["H", 0.1667, 0.6667, 0.3391], ["H", 0.3333, 0.0, 0.3391], ["H", 0.1667, 0.1667, 0.3391], ["H", 0.3333, 0.5, 0.3391], ["H", 0.5, 0.8333, 0.3391], ["H", 0.5, 0.3333, 0.3391], ["H", 0.6667, 0.6667, 0.3391], ["H", 0.8333, 0.0, 0.3391], ["H", 0.6667, 0.1667, 0.3391], ["H", 0.8333, 0.5, 0.3391], ["H", 0.0, 0.8333, 0.3391], ["H", 0.0, 0.3333, 0.3391], ["Si", 0.9997, 0.5009, 0.0025], ["Si", 0.1677, 0.8377, 0.0], ["Si", 0.9992, 0.0013, 0.0034], ["Si", 0.1677, 0.3381, 0.9992], ["Si", 0.3373, 0.6704, 0.001], ["Si", 0.3274, 0.1666, 0.9996], ["Si", 0.5008, 0.5026, 0.9977], ["Si", 0.6688, 0.8322, 0.9989], ["Si", 0.4997, 0.0057, 0.9996], ["Si", 0.6691, 0.3355, 0.9982], ["Si", 0.8349, 0.6688, 0.9993], ["Si", 0.8338, 0.166, 0.9977], ["C", 0.169, 0.6705, 0.0143], ["C", 0.3323, 0.0026, 0.0138], ["C", 0.1658, 0.1712, 0.0143], ["C", 0.335, 0.5024, 0.0133], ["C", 0.5032, 0.8377, 0.013], ["C", 0.4994, 0.3339, 0.012], ["C", 0.667, 0.6666, 0.0133], ["C", 0.8312, 0.0005, 0.0136], ["C", 0.6691, 0.1691, 0.0129], ["C", 0.8328, 0.5013, 0.0139], ["C", 0.0016, 0.8348, 0.0141], ["C", 0.999, 0.3324, 0.0135], ["Si", 0.1674, 0.6677, 0.055], ["Si", 0.3333, 0.0005, 0.0546], ["Si", 0.1664, 0.1675, 0.0549], ["Si", 0.3339, 0.5002, 0.0543], ["Si", 0.5009, 0.8343, 0.0543], ["Si", 0.5002, 0.3337, 0.0536], ["Si", 0.6663, 0.6663, 0.0541], ["Si", 0.8328, 0.0001, 0.0546], ["Si", 0.6675, 0.1674, 0.054], ["Si", 0.8324, 0.4998, 0.0546], ["Si", 0.0002, 0.8335, 0.0549], ["Si", 0.9994, 0.3324, 0.0544], ["C", 0.1667, 0.5, 0.0682], ["C", 0.3333, 0.8333, 0.0682], ["C", 0.1667, 1.0, 0.0682], ["C", 0.3333, 0.3333, 0.0682], ["C", 0.5, 0.6667, 0.0682], ["C", 0.5, 0.1667, 0.0682], ["C", 0.6667, 0.5, 0.0682], ["C", 0.8333, 0.8333, 0.0682], ["C", 0.6667, 1.0, 0.0682], ["C", 0.8333, 0.3333, 0.0682], ["C", 0.0, 0.6667, 0.0682], ["C", 0.0, 0.1667, 0.0682], ["Si", 0.1667, 0.5, 0.1092], ["Si", 0.3333, 0.8333, 0.1092], ["Si", 0.1667, 1.0, 0.1092], ["Si", 0.3333, 0.3333, 0.1092], ["Si", 0.5, 0.6667, 0.1092], ["Si", 0.5, 0.1667, 0.1092], ["Si", 0.6667, 0.5, 0.1092], ["Si", 0.8333, 0.8333, 0.1092], ["Si", 0.6667, 1.0, 0.1092], ["Si", 0.8333, 0.3333, 0.1092], ["Si", 0.0, 0.6667, 0.1092], ["Si", 0.0, 0.1667, 0.1092], ["C", 0.1667, 0.6667, 0.1229], ["C", 0.3333, 0.0, 0.1229], ["C", 0.1667, 0.1667, 0.1229], ["C", 0.3333, 0.5, 0.1229], ["C", 0.5, 0.8333, 0.1229], ["C", 0.5, 0.3333, 0.1229], ["C", 0.6667, 0.6667, 0.1229], ["C", 0.8333, 0.0, 0.1229], ["C", 0.6667, 0.1667, 0.1229], ["C", 0.8333, 0.5, 0.1229], ["C", 0.0, 0.8333, 0.1229], ["C", 0.0, 0.3333, 0.1229], ["Si", 0.1667, 0.6667, 0.1639], ["Si", 0.3333, 0.0, 0.1639], ["Si", 0.1667, 0.1667, 0.1639], ["Si", 0.3333, 0.5, 0.1639], ["Si", 0.5, 0.8333, 0.1639], ["Si", 0.5, 0.3333, 0.1639], ["Si", 0.6667, 0.6667, 0.1639], ["Si", 0.8333, 0.0, 0.1639], ["Si", 0.6667, 0.1667, 0.1639], ["Si", 0.8333, 0.5, 0.1639], ["Si", 0.0, 0.8333, 0.1639], ["Si", 0.0, 0.3333, 0.1639], ["C", 1.0, 0.5, 0.1774], ["C", 0.1667, 0.8333, 0.1774], ["C", 0.0, 0.0, 0.1774], ["C", 0.1667, 0.3333, 0.1774], ["C", 0.3333, 0.6667, 0.1774], ["C", 0.3333, 0.1667, 0.1774], ["C", 0.5, 0.5, 0.1774], ["C", 0.6667, 0.8333, 0.1774], ["C", 0.5, 1.0, 0.1774], ["C", 0.6667, 0.3333, 0.1774], ["C", 0.8333, 0.6667, 0.1774], ["C", 0.8333, 0.1667, 0.1774], ["Si", 1.0, 0.5, 0.2185], ["Si", 0.1667, 0.8333, 0.2185], ["Si", 0.0, 0.0, 0.2185], ["Si", 0.1667, 0.3333, 0.2185], ["Si", 0.3333, 0.6667, 0.2185], ["Si", 0.3333, 0.1667, 0.2185], ["Si", 0.5, 0.5, 0.2185], ["Si", 0.6667, 0.8333, 0.2185], ["Si", 0.5, 1.0, 0.2185], ["Si", 0.6667, 0.3333, 0.2185], ["Si", 0.8333, 0.6667, 0.2185], ["Si", 0.8333, 0.1667, 0.2185], ["C", 0.1667, 0.6667, 0.2321], ["C", 0.3333, 0.0, 0.2321], ["C", 0.1667, 0.1667, 0.2321], ["C", 0.3333, 0.5, 0.2321], ["C", 0.5, 0.8333, 0.2321], ["C", 0.5, 0.3333, 0.2321], ["C", 0.6667, 0.6667, 0.2321], ["C", 0.8333, 0.0, 0.2321], ["C", 0.6667, 0.1667, 0.2321], ["C", 0.8333, 0.5, 0.2321], ["C", 0.0, 0.8333, 0.2321], ["C", 0.0, 0.3333, 0.2321], ["H", 0.1667, 0.6667, 0.2554], ["H", 0.3333, 0.0, 0.2554], ["H", 0.1667, 0.1667, 0.2554], ["H", 0.3333, 0.5, 0.2554], ["H", 0.5, 0.8333, 0.2554], ["H", 0.5, 0.3333, 0.2554], ["H", 0.6667, 0.6667, 0.2554], ["H", 0.8333, 0.0, 0.2554], ["H", 0.6667, 0.1667, 0.2554], ["H", 0.8333, 0.5, 0.2554], ["H", 0.0, 0.8333, 0.2554], ["H", 0.0, 0.3333, 0.2554], ["O", 0.5619, 0.7973, 0.7989], ["Pr", 0.5056, 0.23, 0.6654], ["O", 0.4033, 0.4103, 0.8225], ["O", 0.1652, 0.8249, 0.9641], ["O", 0.6437, 0.0902, 0.8103], ["O", 0.3949, 0.9775, 0.9022], ["Pr", 0.9359, 0.6408, 0.7653], ["Pr", 0.2658, 0.8668, 0.6556], ["O", 0.0872, 0.7009, 0.6857], ["O", 0.2238, 0.1061, 0.9045], ["O", 0.5164, 0.4938, 0.6309], ["O", 0.7138, 0.6769, 0.8557], ["O", 0.8808, 0.0316, 0.803], ["O", 0.8131, 0.5237, 0.9067], ["O", 0.1852, 0.0063, 0.6857], ["Pr", 0.497, 0.6736, 0.8487], ["O", 0.8292, 0.6707, 0.6314], ["Pr", 0.3199, 0.5123, 0.9233], ["O", 0.0905, 0.193, 0.8497], ["Al", 0.8481, 0.3347, 0.65], ["O", 0.1691, 0.3387, 0.9639], ["Al", 0.6996, 0.9571, 0.8138], ["O", 0.4735, 0.4173, 0.9044], ["O", 0.9964, 0.9951, 0.6317], ["O", 0.0326, 0.7607, 0.8585], ["O", 0.166, 0.7127, 0.7897], ["O", 0.8395, 0.1589, 0.9623], ["Pr", 0.5879, 0.533, 0.7221], ["O", 0.5206, 0.7199, 0.9041], ["O", 0.4991, 0.5094, 0.9625], ["O", 0.985, 0.4874, 0.6295], ["Pr", 0.5914, 0.9375, 0.9303], ["Al", 0.4807, 0.9311, 0.7167], ["O", 0.2991, 0.1526, 0.9648], ["O", 0.8343, 0.4938, 0.8068], ["Pr", 0.5494, 0.36, 0.7952], ["O", 0.9532, 0.3838, 0.6832], ["Al", 0.6743, 0.5754, 0.6532], ["O", 0.8502, 0.1835, 0.6302], ["O", 0.0145, 0.5128, 0.9672], ["O", 0.3642, 0.132, 0.7845], ["Pr", 0.3449, 0.2836, 0.8666], ["Pr", 0.1438, 0.8502, 0.9041], ["O", 0.1314, 0.4204, 0.797], ["Pr", 0.1417, 0.6361, 0.8372], ["Pr", 0.1273, 0.1798, 0.6655], ["O", 0.5541, 0.2749, 0.8487], ["Pr", 0.8482, 0.9897, 0.7467], ["O", 0.917, 0.0153, 0.6931], ["O", 0.438, 0.8409, 0.6827], ["O", 0.695, 0.9358, 0.8523], ["O", 0.6966, 0.4325, 0.75], ["Pr", 0.7001, 0.6492, 0.9271], ["O", 0.3283, 0.675, 0.965], ["Al", 0.1663, 0.6676, 0.9535], ["O", 0.0197, 0.5265, 0.7371], ["Pr", 0.7795, 0.5047, 0.8593], ["O", 0.3942, 0.4042, 0.7576], ["Pr", 0.6995, 0.977, 0.6658], ["Pr", 0.9372, 0.8111, 0.6862], ["O", 0.378, 0.3334, 0.6927], ["O", 0.8382, 0.7484, 0.7337], ["O", 0.9556, 0.3871, 0.855], ["O", 0.6383, 0.8117, 0.6288], ["O", 0.6999, 0.1964, 0.6732], ["O", 0.1569, 0.6364, 0.9168], ["O", 0.6926, 0.3442, 0.6292], ["Pr", 0.8819, 0.3645, 0.9268], ["O", 0.372, 0.8298, 0.8402], ["O", 0.3838, 0.817, 0.7456], ["O", 0.9161, 0.8953, 0.9078], ["O", 0.6767, 0.3364, 0.9629], ["O", 0.2572, 0.4892, 0.8678], ["Pr", 0.4745, 0.2051, 0.9307], ["O", 0.6749, 0.8325, 0.9637], ["Pr", 0.2542, 0.5668, 0.7564], ["Pr", 0.9066, 0.9176, 0.859], ["O", 0.3151, 0.6869, 0.6288], ["O", 0.871, 0.2166, 0.7568], ["O", 0.6433, 0.6866, 0.6785], ["O", 0.1917, 0.3594, 0.6308], ["O", 0.2415, 0.5399, 0.7048], ["Pr", 0.3018, 0.1576, 0.7317], ["O", 0.4928, 0.0159, 0.9646], ["O", 0.4973, 0.0097, 0.6302], ["O", 0.0928, 0.0977, 0.7548], ["O", 0.4764, 0.0974, 0.7159], ["Pr", 0.4029, 0.9244, 0.7903], ["O", 0.6676, 0.9981, 0.7194], ["O", 0.3164, 0.1475, 0.6306], ["O", 0.8455, 0.6776, 0.9648], ["Al", 0.0777, 0.3337, 0.8688], ["Pr", 0.1716, 0.2276, 0.7975], ["Pr", 0.8793, 0.2943, 0.8023], ["O", 0.6885, 0.4693, 0.6815], ["Pr", 0.5567, 0.0624, 0.8629], ["O", 0.0557, 0.2904, 0.9062], ["Pr", 0.7646, 0.2763, 0.721], ["Pr", 0.0592, 0.1122, 0.9373], ["O", 0.6813, 0.1691, 0.9063], ["Pr", 0.3854, 0.5886, 0.6639], ["Al", 0.0781, 0.5441, 0.6997]]}, "structure_after_r2scan": {"lattice_angstrom": [[9.228, 5.328, 0.0], [-9.228, 5.328, 0.0], [0.0, 0.0, 46.101]], "sites_fractional": [["Si", 0.9943, 0.4954, 0.5951], ["Si", 0.1648, 0.8326, 0.5858], ["Si", 0.9979, 0.0017, 0.5969], ["Si", 0.1719, 0.341, 0.5963], ["Si", 0.3325, 0.6741, 0.5946], ["Si", 0.328, 0.1647, 0.5959], ["Si", 0.5039, 0.4989, 0.5951], ["Si", 0.6601, 0.8291, 0.595], ["Si", 0.5038, 0.0034, 0.5953], ["Si", 0.6711, 0.3342, 0.5941], ["Si", 0.8321, 0.6654, 0.5958], ["Si", 0.8374, 0.1678, 0.5945], ["C", 0.162, 0.6638, 0.5804], ["C", 0.3334, 0.0008, 0.581], ["C", 0.1649, 0.1685, 0.5821], ["C", 0.3384, 0.5064, 0.5822], ["C", 0.4986, 0.8362, 0.5805], ["C", 0.4988, 0.3298, 0.5818], ["C", 0.6676, 0.6659, 0.5811], ["C", 0.8313, 0.9974, 0.5818], ["C", 0.6694, 0.1676, 0.5807], ["C", 0.8334, 0.5025, 0.5804], ["C", 0.9978, 0.8342, 0.5819], ["C", 0.0034, 0.3347, 0.5808], ["Si", 0.1655, 0.665, 0.5389], ["Si", 0.3341, 0.0007, 0.5392], ["Si", 0.1659, 0.1676, 0.5408], ["Si", 0.3349, 0.5014, 0.5406], ["Si", 0.5004, 0.834, 0.54], ["Si", 0.4995, 0.3328, 0.5405], ["Si", 0.6664, 0.6658, 0.5403], ["Si", 0.8331, 0.0, 0.5406], ["Si", 0.6675, 0.1665, 0.5401], ["Si", 0.8327, 0.5001, 0.54], ["Si", 0.9984, 0.8333, 0.5394], ["Si", 0.0004, 0.3331, 0.5403], ["C", 0.1667, 0.5, 0.5263], ["C", 0.3333, 0.8333, 0.5263], ["C", 0.1667, 1.0, 0.5263], ["C", 0.3333, 0.3333, 0.5263], ["C", 0.5, 0.6667, 0.5263], ["C", 0.5, 0.1667, 0.5263], ["C", 0.6667, 0.5, 0.5263], ["C", 0.8333, 0.8333, 0.5263], ["C", 0.6667, 1.0, 0.5263], ["C", 0.8333, 0.3333, 0.5263], ["C", 0.0, 0.6667, 0.5263], ["C", 0.0, 0.1667, 0.5263], ["Si", 0.1667, 0.5, 0.4852], ["Si", 0.3333, 0.8333, 0.4852], ["Si", 0.1667, 1.0, 0.4852], ["Si", 0.3333, 0.3333, 0.4852], ["Si", 0.5, 0.6667, 0.4852], ["Si", 0.5, 0.1667, 0.4852], ["Si", 0.6667, 0.5, 0.4852], ["Si", 0.8333, 0.8333, 0.4852], ["Si", 0.6667, 1.0, 0.4852], ["Si", 0.8333, 0.3333, 0.4852], ["Si", 0.0, 0.6667, 0.4852], ["Si", 0.0, 0.1667, 0.4852], ["C", 0.1667, 0.6667, 0.4715], ["C", 0.3333, 0.0, 0.4715], ["C", 0.1667, 0.1667, 0.4715], ["C", 0.3333, 0.5, 0.4715], ["C", 0.5, 0.8333, 0.4715], ["C", 0.5, 0.3333, 0.4715], ["C", 0.6667, 0.6667, 0.4715], ["C", 0.8333, 0.0, 0.4715], ["C", 0.6667, 0.1667, 0.4715], ["C", 0.8333, 0.5, 0.4715], ["C", 0.0, 0.8333, 0.4715], ["C", 0.0, 0.3333, 0.4715], ["Si", 0.1667, 0.6667, 0.4306], ["Si", 0.3333, 0.0, 0.4306], ["Si", 0.1667, 0.1667, 0.4306], ["Si", 0.3333, 0.5, 0.4306], ["Si", 0.5, 0.8333, 0.4306], ["Si", 0.5, 0.3333, 0.4306], ["Si", 0.6667, 0.6667, 0.4306], ["Si", 0.8333, 0.0, 0.4306], ["Si", 0.6667, 0.1667, 0.4306], ["Si", 0.8333, 0.5, 0.4306], ["Si", 0.0, 0.8333, 0.4306], ["Si", 0.0, 0.3333, 0.4306], ["C", 1.0, 0.5, 0.4171], ["C", 0.1667, 0.8333, 0.4171], ["C", 0.0, 0.0, 0.4171], ["C", 0.1667, 0.3333, 0.4171], ["C", 0.3333, 0.6667, 0.4171], ["C", 0.3333, 0.1667, 0.4171], ["C", 0.5, 0.5, 0.4171], ["C", 0.6667, 0.8333, 0.4171], ["C", 0.5, 1.0, 0.4171], ["C", 0.6667, 0.3333, 0.4171], ["C", 0.8333, 0.6667, 0.4171], ["C", 0.8333, 0.1667, 0.4171], ["Si", 1.0, 0.5, 0.376], ["Si", 0.1667, 0.8333, 0.376], ["Si", 0.0, 0.0, 0.376], ["Si", 0.1667, 0.3333, 0.376], ["Si", 0.3333, 0.6667, 0.376], ["Si", 0.3333, 0.1667, 0.376], ["Si", 0.5, 0.5, 0.376], ["Si", 0.6667, 0.8333, 0.376], ["Si", 0.5, 1.0, 0.376], ["Si", 0.6667, 0.3333, 0.376], ["Si", 0.8333, 0.6667, 0.376], ["Si", 0.8333, 0.1667, 0.376], ["C", 0.1667, 0.6667, 0.3623], ["C", 0.3333, 0.0, 0.3623], ["C", 0.1667, 0.1667, 0.3623], ["C", 0.3333, 0.5, 0.3623], ["C", 0.5, 0.8333, 0.3623], ["C", 0.5, 0.3333, 0.3623], ["C", 0.6667, 0.6667, 0.3623], ["C", 0.8333, 0.0, 0.3623], ["C", 0.6667, 0.1667, 0.3623], ["C", 0.8333, 0.5, 0.3623], ["C", 0.0, 0.8333, 0.3623], ["C", 0.0, 0.3333, 0.3623], ["H", 0.1667, 0.6667, 0.3391], ["H", 0.3333, 0.0, 0.3391], ["H", 0.1667, 0.1667, 0.3391], ["H", 0.3333, 0.5, 0.3391], ["H", 0.5, 0.8333, 0.3391], ["H", 0.5, 0.3333, 0.3391], ["H", 0.6667, 0.6667, 0.3391], ["H", 0.8333, 0.0, 0.3391], ["H", 0.6667, 0.1667, 0.3391], ["H", 0.8333, 0.5, 0.3391], ["H", 0.0, 0.8333, 0.3391], ["H", 0.0, 0.3333, 0.3391], ["Si", 0.9983, 0.498, 0.0022], ["Si", 0.169, 0.834, 0.9994], ["Si", 0.9989, 0.9984, 0.0091], ["Si", 0.1667, 0.3364, 0.9987], ["Si", 0.3369, 0.6672, 0.0007], ["Si", 0.3278, 0.1627, 0.999], ["Si", 0.5003, 0.5009, 0.9974], ["Si", 0.6685, 0.8285, 0.9988], ["Si", 0.5001, 0.0025, 0.9995], ["Si", 0.6683, 0.3323, 0.9975], ["Si", 0.8328, 0.6651, 0.9992], ["Si", 0.8345, 0.1655, 0.9976], ["C", 0.1682, 0.6675, 0.014], ["C", 0.3322, 0.9997, 0.0135], ["C", 0.1655, 0.1683, 0.0138], ["C", 0.3342, 0.4996, 0.0131], ["C", 0.5031, 0.8348, 0.0128], ["C", 0.4984, 0.3313, 0.0114], ["C", 0.6665, 0.6641, 0.0134], ["C", 0.8317, 0.9985, 0.0135], ["C", 0.669, 0.1668, 0.0127], ["C", 0.8318, 0.4988, 0.0136], ["C", 0.0019, 0.8323, 0.0137], ["C", 0.9991, 0.3308, 0.0134], ["Si", 0.1676, 0.6672, 0.0547], ["Si", 0.3336, 0.9999, 0.0543], ["Si", 0.1672, 0.1679, 0.0554], ["Si", 0.3336, 0.5001, 0.0541], ["Si", 0.5006, 0.8333, 0.054], ["Si", 0.5003, 0.333, 0.0532], ["Si", 0.6656, 0.6652, 0.054], ["Si", 0.8319, 0.9998, 0.0552], ["Si", 0.6676, 0.1674, 0.0537], ["Si", 0.8316, 0.4989, 0.0543], ["Si", 0.0004, 0.8323, 0.0554], ["Si", 0.9994, 0.3327, 0.0543], ["C", 0.1667, 0.5, 0.0682], ["C", 0.3333, 0.8333, 0.0682], ["C", 0.1667, 1.0, 0.0682], ["C", 0.3333, 0.3333, 0.0682], ["C", 0.5, 0.6667, 0.0682], ["C", 0.5, 0.1667, 0.0682], ["C", 0.6667, 0.5, 0.0682], ["C", 0.8333, 0.8333, 0.0682], ["C", 0.6667, 1.0, 0.0682], ["C", 0.8333, 0.3333, 0.0682], ["C", 0.0, 0.6667, 0.0682], ["C", 0.0, 0.1667, 0.0682], ["Si", 0.1667, 0.5, 0.1092], ["Si", 0.3333, 0.8333, 0.1092], ["Si", 0.1667, 1.0, 0.1092], ["Si", 0.3333, 0.3333, 0.1092], ["Si", 0.5, 0.6667, 0.1092], ["Si", 0.5, 0.1667, 0.1092], ["Si", 0.6667, 0.5, 0.1092], ["Si", 0.8333, 0.8333, 0.1092], ["Si", 0.6667, 1.0, 0.1092], ["Si", 0.8333, 0.3333, 0.1092], ["Si", 0.0, 0.6667, 0.1092], ["Si", 0.0, 0.1667, 0.1092], ["C", 0.1667, 0.6667, 0.1229], ["C", 0.3333, 0.0, 0.1229], ["C", 0.1667, 0.1667, 0.1229], ["C", 0.3333, 0.5, 0.1229], ["C", 0.5, 0.8333, 0.1229], ["C", 0.5, 0.3333, 0.1229], ["C", 0.6667, 0.6667, 0.1229], ["C", 0.8333, 0.0, 0.1229], ["C", 0.6667, 0.1667, 0.1229], ["C", 0.8333, 0.5, 0.1229], ["C", 0.0, 0.8333, 0.1229], ["C", 0.0, 0.3333, 0.1229], ["Si", 0.1667, 0.6667, 0.1639], ["Si", 0.3333, 0.0, 0.1639], ["Si", 0.1667, 0.1667, 0.1639], ["Si", 0.3333, 0.5, 0.1639], ["Si", 0.5, 0.8333, 0.1639], ["Si", 0.5, 0.3333, 0.1639], ["Si", 0.6667, 0.6667, 0.1639], ["Si", 0.8333, 0.0, 0.1639], ["Si", 0.6667, 0.1667, 0.1639], ["Si", 0.8333, 0.5, 0.1639], ["Si", 0.0, 0.8333, 0.1639], ["Si", 0.0, 0.3333, 0.1639], ["C", 1.0, 0.5, 0.1774], ["C", 0.1667, 0.8333, 0.1774], ["C", 0.0, 0.0, 0.1774], ["C", 0.1667, 0.3333, 0.1774], ["C", 0.3333, 0.6667, 0.1774], ["C", 0.3333, 0.1667, 0.1774], ["C", 0.5, 0.5, 0.1774], ["C", 0.6667, 0.8333, 0.1774], ["C", 0.5, 1.0, 0.1774], ["C", 0.6667, 0.3333, 0.1774], ["C", 0.8333, 0.6667, 0.1774], ["C", 0.8333, 0.1667, 0.1774], ["Si", 1.0, 0.5, 0.2185], ["Si", 0.1667, 0.8333, 0.2185], ["Si", 0.0, 0.0, 0.2185], ["Si", 0.1667, 0.3333, 0.2185], ["Si", 0.3333, 0.6667, 0.2185], ["Si", 0.3333, 0.1667, 0.2185], ["Si", 0.5, 0.5, 0.2185], ["Si", 0.6667, 0.8333, 0.2185], ["Si", 0.5, 1.0, 0.2185], ["Si", 0.6667, 0.3333, 0.2185], ["Si", 0.8333, 0.6667, 0.2185], ["Si", 0.8333, 0.1667, 0.2185], ["C", 0.1667, 0.6667, 0.2321], ["C", 0.3333, 0.0, 0.2321], ["C", 0.1667, 0.1667, 0.2321], ["C", 0.3333, 0.5, 0.2321], ["C", 0.5, 0.8333, 0.2321], ["C", 0.5, 0.3333, 0.2321], ["C", 0.6667, 0.6667, 0.2321], ["C", 0.8333, 0.0, 0.2321], ["C", 0.6667, 0.1667, 0.2321], ["C", 0.8333, 0.5, 0.2321], ["C", 0.0, 0.8333, 0.2321], ["C", 0.0, 0.3333, 0.2321], ["H", 0.1667, 0.6667, 0.2554], ["H", 0.3333, 0.0, 0.2554], ["H", 0.1667, 0.1667, 0.2554], ["H", 0.3333, 0.5, 0.2554], ["H", 0.5, 0.8333, 0.2554], ["H", 0.5, 0.3333, 0.2554], ["H", 0.6667, 0.6667, 0.2554], ["H", 0.8333, 0.0, 0.2554], ["H", 0.6667, 0.1667, 0.2554], ["H", 0.8333, 0.5, 0.2554], ["H", 0.0, 0.8333, 0.2554], ["H", 0.0, 0.3333, 0.2554], ["O", 0.5369, 0.7797, 0.8012], ["Pr", 0.51, 0.2277, 0.6652], ["O", 0.4345, 0.4027, 0.8213], ["O", 0.1639, 0.8172, 0.9635], ["O", 0.6362, 0.0839, 0.81], ["O", 0.3934, 0.9553, 0.9036], ["Pr", 0.9255, 0.6169, 0.7648], ["Pr", 0.2903, 0.8724, 0.6605], ["O", 0.0861, 0.6945, 0.6823], ["O", 0.2275, 0.0916, 0.9025], ["O", 0.5197, 0.4926, 0.6312], ["O", 0.7143, 0.664, 0.8555], ["O", 0.8571, 0.007, 0.8009], ["O", 0.8229, 0.5179, 0.9072], ["O", 0.1901, 0.0013, 0.6862], ["Pr", 0.498, 0.6601, 0.8489], ["O", 0.8308, 0.6688, 0.6317], ["Pr", 0.3234, 0.5033, 0.9243], ["O", 0.092, 0.1895, 0.8463], ["Al", 0.8458, 0.3276, 0.6498], ["O", 0.1684, 0.3307, 0.9635], ["Al", 0.6817, 0.9406, 0.8132], ["O", 0.475, 0.4001, 0.9061], ["O", 0.9941, 0.9938, 0.6321], ["O", 0.0238, 0.7434, 0.8567], ["O", 0.1562, 0.7095, 0.7868], ["O", 0.8424, 0.1556, 0.9624], ["Pr", 0.5891, 0.5246, 0.7222], ["O", 0.5263, 0.71, 0.9046], ["O", 0.5001, 0.5122, 0.9623], ["O", 0.9805, 0.4819, 0.6296], ["Pr", 0.5898, 0.9257, 0.9306], ["Al", 0.4967, 0.9282, 0.7173], ["O", 0.2937, 0.1441, 0.9643], ["O", 0.843, 0.4624, 0.8075], ["Pr", 0.5756, 0.322, 0.7987], ["O", 0.9537, 0.3728, 0.6823], ["Al", 0.6775, 0.5684, 0.6536], ["O", 0.8468, 0.1773, 0.63], ["O", 0.012, 0.506, 0.9668], ["O", 0.3781, 0.1236, 0.7813], ["Pr", 0.3509, 0.2773, 0.8666], ["Pr", 0.139, 0.8287, 0.9017], ["O", 0.1495, 0.4369, 0.7988], ["Pr", 0.1364, 0.6204, 0.8331], ["Pr", 0.1386, 0.1779, 0.6652], ["O", 0.5593, 0.2601, 0.8513], ["Pr", 0.8696, 0.994, 0.7471], ["O", 0.9285, 0.0175, 0.6932], ["O", 0.4597, 0.8357, 0.6835], ["O", 0.6908, 0.9255, 0.8519], ["O", 0.6864, 0.4105, 0.7504], ["Pr", 0.6999, 0.6357, 0.9268], ["O", 0.3275, 0.6685, 0.9646], ["Al", 0.1648, 0.6592, 0.953], ["O", 0.0166, 0.5226, 0.7334], ["Pr", 0.7865, 0.4955, 0.8598], ["O", 0.3721, 0.4083, 0.7545], ["Pr", 0.7167, 0.9798, 0.6664], ["Pr", 0.9401, 0.8054, 0.6857], ["O", 0.3821, 0.3285, 0.6922], ["O", 0.8401, 0.7395, 0.734], ["O", 0.9684, 0.3846, 0.8567], ["O", 0.6352, 0.8103, 0.6294], ["O", 0.7015, 0.1902, 0.6734], ["O", 0.1552, 0.6203, 0.9166], ["O", 0.6916, 0.3419, 0.6293], ["Pr", 0.8848, 0.3526, 0.9269], ["O", 0.3596, 0.8204, 0.8407], ["O", 0.3975, 0.8115, 0.7455], ["O", 0.9216, 0.8844, 0.907], ["O", 0.6748, 0.3304, 0.9622], ["O", 0.2726, 0.4684, 0.8689], ["Pr", 0.4721, 0.1834, 0.9303], ["O", 0.6817, 0.8318, 0.9638], ["Pr", 0.2482, 0.5619, 0.7532], ["Pr", 0.9038, 0.9032, 0.8578], ["O", 0.3126, 0.6911, 0.6292], ["O", 0.8999, 0.227, 0.7576], ["O", 0.6496, 0.6809, 0.6791], ["O", 0.1949, 0.36, 0.6313], ["O", 0.2428, 0.54, 0.7015], ["Pr", 0.3089, 0.1522, 0.7307], ["O", 0.4924, 0.0091, 0.9645], ["O", 0.4974, 0.0126, 0.6303], ["O", 0.1091, 0.0934, 0.7565], ["O", 0.4697, 0.0785, 0.7119], ["Pr", 0.3929, 0.9088, 0.79], ["O", 0.6837, 0.0069, 0.721], ["O", 0.3169, 0.1475, 0.6311], ["O", 0.848, 0.6788, 0.9649], ["Al", 0.0873, 0.3252, 0.8687], ["Pr", 0.2206, 0.2633, 0.7939], ["Pr", 0.8992, 0.2638, 0.8057], ["O", 0.6928, 0.4626, 0.6817], ["Pr", 0.5502, 0.0423, 0.8634], ["O", 0.0622, 0.2774, 0.906], ["Pr", 0.7777, 0.2728, 0.7212], ["Pr", 0.0694, 0.1043, 0.9352], ["O", 0.6816, 0.1537, 0.9065], ["Pr", 0.397, 0.5924, 0.6624], ["Al", 0.0779, 0.5391, 0.6964]]}, "definitions": "The barrier for holes is the channel's valence edge less the insulator's, and that for electrons is the insulator's conduction edge less the channel's. By our own rule, the glass's valence edge passes over one filled level for every 20 anions, which in oxides usually puts it 0.2 to 0.7 eV under the highest, and with nitrogen can put it further. Its conduction edge passes over up to as many empty levels that are spread over fewer than ten atoms.", "run_times": ["r²SCAN and HSE06 on the channel's crystal in our DFT code (8 atoms): 8 s on 16 vCPUs (Intel Xeon).", "melt, quench and vibrations of the glass with PET-MAD, 6 runs (100 atoms): 2,205 to 2,374 s each on 4 vCPUs (AMD EPYC).", "r²SCAN relaxation of the glass in our DFT code, 6 runs (100 atoms): 181 to 1,459 s each on 16 vCPUs (AMD EPYC, Intel Xeon).", "levels of the glass in our DFT code, once with HSE06 and twice with dielectric-dependent PBE0, 6 runs (100 atoms): 278 to 537 s each on 16 vCPUs (AMD EPYC, Intel Xeon).", "melt and quench of the insulator on the channel with PET-MAD, 10 runs (270 atoms): 1,106 to 2,101 s each on 16 vCPUs (AMD EPYC).", "r²SCAN relaxation of the stack in our DFT code, 10 runs (366 atoms): 326 to 868 s each on 16 vCPUs (Intel Xeon)."]}